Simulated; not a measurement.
{"formula": "Sr2CoRhO6", "space_group": "C2/m", "property": "Bader charges", "method": {"name": "r²SCAN+U (U = 2.3 eV on Co), with Bader's analysis of the density", "program": "our DFT code", "known_error": "In our tests on over 100 crystals, our DFT code's and VASP's mean charges of an element differed by 0.01 e in the median, and by about 0.3 e at most, in perchlorates, where our DFT code's match a calculation with all the electrons."}, "notes": ["A Bader charge is not an oxidation state: in a salt it's usually smaller, and in an alloy it also counts how the atoms share the space.", "Our own script averages the atoms' charges, and gives any maximum of the density on a bond between two like atoms of a non-metal or metalloid to those atoms.", "Electrons between the atoms, as in an electride, count as an atom's unless the density has a maximum there.", "The remaining notes are on the crystal's structure and ground state.", "r²SCAN+U can choose the wrong magnetic order, or give one to a crystal that really has none."], "caution": "The crystal's structure or ground state is in some doubt; see the notes after the results.", "values": {"mean_charges_e": {"Sr": 1.64, "Co": 1.73, "Rh": 1.82, "O": -1.14}, "mean_basin_volumes_Å3": {"Sr": 15.4, "Co": 7.4, "Rh": 9.8, "O": 11.9}}, "structure": {"cell": {"a": 7.637, "b": 7.976, "c": 5.455, "beta": 134.11}, "sites": [["Sr", "4g", 0, 0.249, 0], ["Co", "2c", 0, 0, 0.5], ["Rh", "2d", 0, 0.5, 0.5], ["O", "4h", 0, 0.256, 0.5], ["O", "4i", 0.2112, 0, 0.4324], ["O", "4i", 0.2894, 0, 0.0105]], "relaxed_in": "r²SCAN+U (U = 2.3 eV on Co)", "starting_structure": "a calculated one from the Alexandria database"}, "ground_state": {"method": "r²SCAN+U", "program": "our DFT code", "energy_above_hull_meV_per_atom": 0, "magnetic_order": "ferromagnetic", "kind_of_order_is_decided_in_this_method": false}, "notes_on_the_results": {"notes": ["The remaining notes are on the crystal's structure and ground state.", "The crystal's relaxation began in space group P-1 with 10 atoms in the primitive cell, and ended within 0.03 Å of the higher symmetry of space group C2/m.", "One structure of this formula that might lie lower, Sr₂CoRhO₆ (from our own calculations, space group P-1, with 40 atoms in its primitive cell), went uncalculated, so the energy above the hull may be too low.", "The crystal comes out as a metal with its U, which suits insulators: a U favours moments, and an order of charges or orbitals that would open a gap can be missed.", "The ground state leaves out spin–orbit coupling, which is strong on Rh, and can change or remove the moments, and with them the order and any gap."]}, "run_times": {"this_property": ["Our DFT code, r²SCAN+U single point with Bader charges (10 atoms, 1,000 k-points, spin-polarised): 96 s on 16 vCPUs (AMD EPYC)."]}}